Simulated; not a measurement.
{"formula": "ScFePt2", "space_group": "P4/mmm", "property": "relaxed structure and formation energy", "method": {"name": "r²SCAN", "program": "our DFT code", "known_error": "On magnetic metals in our tests, it missed measured formation enthalpies by 0.08 eV per atom and volumes by 2% on average. Its competing phases and elements may have used any of our builds. Put on one zero, their energies agreed within 0.13 meV per atom in nine of ten, but about one magnetic run in fifty ended in another state."}, "notes": ["A learned potential took the relaxation's first steps, and DFT finished it. No distortion of lower symmetry was looked for, except any that an order of spins or orbitals brings, so the crystal may be unstable against one.", "The values with spin–orbit coupling rest on a further run, with no atom moved and the spins started along c. All the others leave it out. In our tests on six compounds, our DFT code and VASP differed by 0.01 eV per atom on average in the coupling's effect on the formation energy.", "The hull is built from a list of measured and predicted phases of these elements, in the same method. Most of those were relaxed by a learned potential and then loosely by DFT, which in a few left the potential's cell as it was.", "In our tests the cohesive energies of 22 transition metals missed by 0.4 eV per atom on average, and a compound carries its elements' errors in proportion.", "The states at the Fermi level are averaged over about 0.1 eV.", "The formation energy is relative to hcp Sc (ferromagnetic in r²SCAN, unlike the real metal; the moments lower that metal by about 40 meV per Sc atom), ferromagnetic bcc Fe and fcc Pt.", "Our list of phases has no other structure of this formula, so none was compared.", "r²SCAN puts the magnetic metals Cr, Fe and Co too low in energy beside many of their compounds, so one that has been made can seem unstable, most of all where that element is among its competing phases. In our tests, the formation energies of CoSb, Co₂P, Zr₂Co, HfCo₂, FeGe, FeSi and Cr₃Si lay about 0.1 to 0.2 eV per atom above measured ones, but those of Pt's alloys with Cr or Fe (CrPt₃, FePt, FePt₃ and Fe₃Pt) lay about as far below.", "r²SCAN can give a metal moments that are too large, or that the real one lacks, and can choose the wrong order."], "structure": {"cell": {"a": 4.051, "c": 3.746}, "sites": [["Sc", "1a", 0, 0, 0], ["Fe", "1c", 0.5, 0.5, 0], ["Pt", "2e", 0, 0.5, 0.5]], "relaxed_in": "r²SCAN", "before_relaxation": {"source": "a calculated one from the Alexandria database", "space_group": "P4/mmm", "cell": {"a": 4.006, "c": 3.857}, "sites": [["Sc", "1a", 0, 0, 0], ["Fe", "1c", 0.5, 0.5, 0], ["Pt", "2e", 0, 0.5, 0.5]]}}, "values": {"formation_energy_eV_per_atom": -0.846, "energy_above_hull_meV_per_atom": 69, "cohesive_energy_eV_per_atom": 5.86, "band_gap_eV": 0.0, "states_at_fermi_level_per_eV_per_atom": 0.34, "unenhanced_sommerfeld_coefficient_mJ_per_K2_per_mol_of_atoms": 0.81, "density_g_per_cm3": 13.26, "volume_Å3_per_atom": 15.37, "magnetic_order": "antiferromagnetic", "kind_of_order_is_decided_in_this_method": true, "net_moment_μB_per_formula_unit": 0.0, "formation_energy_with_spin_orbit_eV_per_atom": -0.826, "band_gap_with_spin_orbit_eV": 0.0, "states_at_fermi_level_with_spin_orbit_per_eV_per_atom": 0.36, "dimensions_of_bonding": 3, "is_polar": false, "nearest_neighbours_Å": {"Fe–Pt": 2.76, "Sc–Pt": 2.76}, "neighbours": {"Sc": "8 Pt at 2.76 Å and 4 Fe at 2.86 Å [cuboctahedron]", "Fe": "8 Pt at 2.76 Å and 4 Sc at 2.86 Å [cuboctahedron]", "Pt": "4 Sc at 2.76 Å, 4 Fe at 2.76 Å and 4 Pt at 2.86 Å [cuboctahedron]"}, "shortest_distances_of_other_pairs_Å": {"Sc–Sc": 3.75, "Fe–Fe": 3.75}, "lowest_mixture_of_other_formulas": [{"formula": "ScPt2", "space_group": "I4_1/amd", "share_of_atoms": 0.656, "formation_energy_eV_per_atom": -1.218, "structure_is_from": "Alexandria"}, {"formula": "Fe8Pt", "space_group": "R-3", "share_of_atoms": 0.281, "formation_energy_eV_per_atom": -0.118, "structure_is_from": "our own calculations"}, {"formula": "ScPt", "space_group": "Cmcm", "share_of_atoms": 0.062, "formation_energy_eV_per_atom": -1.32, "structure_is_from": "OQMD"}], "energy_above_that_mixture_meV_per_atom": 69}, "notes_on_the_results": {"notes": ["The ScPt in the mixture lies 15 meV per atom below a measured form, which is in space group Pm-3m (COD 1523662)."]}, "run_times": {"relaxation_and_ground_state": ["The learned potential PET-OMat, first guess at the structure, which DFT may not use (4 atoms): 20 s on 4 vCPUs (AMD EPYC).", "Our DFT code, r²SCAN single point, 11 runs: from 9 s (4 atoms, 500 k-points, light settings) to 47 s (8 atoms, 648 k-points, spin-polarised) on 4 vCPUs (Intel Xeon), summing to 3.7 min.", "Our DFT code, r²SCAN relaxation (4 atoms, 588 k-points, spin-polarised, 5 steps): 27 s on 4 vCPUs (Intel Xeon).", "Our DFT code, r²SCAN relaxation, 3 runs (spin-polarised): from 7 s (8 atoms, 300 k-points, 5 steps) to 13 s (4 atoms, 3,528 k-points, 6 steps) on 16 vCPUs (AMD EPYC), summing to 27 s.", "Our DFT code, r²SCAN single point (8 atoms, 288 k-points, spin-polarised, light settings): 26 s on 4 vCPUs (Intel Xeon).", "Our DFT code, r²SCAN single point with band energies (8 atoms, 648 k-points, bands at 165 k-points, spin-polarised): 20 s on 16 vCPUs (AMD EPYC).", "Our DFT code, r²SCAN single point with density of states (8 atoms, 200 k-points, 1,600-point k-mesh for the density of states, spin-polarised): 9 s on 16 vCPUs (AMD EPYC).", "Our DFT code, r²SCAN+SOC single point with density of states (8 atoms, 200 k-points, 1,600-point k-mesh for the density of states): 19 s on 16 vCPUs (AMD EPYC).", "Together these used 40 vCPU-minutes."]}}